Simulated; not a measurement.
{"formula": "Pb3Zn3(TeO6)(PO4)2", "space_group": "P321", "property": "large polarons", "method": {"name": "r²SCAN, by Fröhlich's model and Feynman's solution of it, from the band masses, the Born charges and the vibrations at Γ", "program": "dft", "known_error": "In our tests on six simple semiconductors and halides, the electrons' coupling lay within 20% of the value that follows from measurements in five (listed by Devreese, arXiv:cond-mat/0004497) and was half of it in CuCl (whose measured phonon we took from memory), and holes, edges of d or f bands and compounds of Pb, Bi or Po weren't tested."}, "notes": ["Spin–orbit coupling is left out. Where an edge is made of the levels of Pb or Te, other than s levels, it can change that carrier's mass severalfold, and the other values change with the mass.", "Masses are in electron masses, at the polar phonons' energy from each band edge, and α is the Fröhlich coupling. The model leaves out short-range forces, which can trap a carrier whatever its α.", "Here k is in the reciprocal vectors of the cell that is given.", "The remaining notes are on the crystal's structure and ground state.", "The gap in r²SCAN is typically 20 to 30% too narrow, by our tests.", "With spin–orbit coupling a gap in r²SCAN is usually too narrow, so it needn't be nearer the real one than the gap without."], "values": {"electron_frohlich_coupling": 3.3, "electron_polaron_binding_meV": 127, "electron_polaron_mass_m_e": 1.0, "hole_frohlich_coupling": 8.28, "hole_polaron_binding_meV": null, "hole_polaron_mass_m_e": null, "mean_longitudinal_polar_phonon_meV": 37}, "structure": {"cell": {"a": 8.402, "c": 5.195}, "sites": [["Pb", "3e", 0.4063, 0, 0], ["Zn", "3f", 0.7506, 0, 0.5], ["P", "2d", "1/3", "2/3", 0.4526], ["Te", "1a", 0, 0, 0], ["O", "2d", "1/3", "2/3", 0.7458], ["O", "6g", 0.0923, 0.2165, 0.7883], ["O", "6g", 0.2007, 0.7269, 0.3382]], "relaxed_in": "r²SCAN", "starting_structure": "a measured one from the Crystallography Open Database"}, "ground_state": {"method": "r²SCAN", "program": "dft", "energy_above_hull_meV_per_atom": 0, "magnetic_order": "none"}, "notes_on_the_results": {"notes": ["ε∞ is 3.71 and ε₀ is 19.8, and 1/ε∞ − 1/ε₀, as a mean over directions, is 0.219. The longitudinal polar modes that screen most lie between 12 and 127 meV. One mean stands for them only roughly.", "Electrons, at A: the conductivity mass is 0.51, and α uses ⟨√m⟩² = 0.51. Summed over the polar modes, α is 3.30, and with a mean phonon of 37 meV the length √(ħ/2mω) is 14.3 Å. The polaron is bound by 127 meV, and its mass is 1.0.", "Holes, at a point near k = (0, 0, 0.12): the conductivity mass is 3.1, and α uses ⟨√m⟩² = 3.2. Summed over the polar modes, α is 8.28, and with a mean phonon of 37 meV the length √(ħ/2mω) is 5.7 Å. The polaron is bound by 373 meV, and its mass is 140. The polaron's binding and mass count as no value, since so strongly coupled a carrier may well trap itself and hop, which a large polaron's model doesn't describe. Another valley at L, 0.09 eV further from the gap, is left out."]}, "run_times": {"this_property": ["r²SCAN DFPT Γ-point phonons, permittivity and Born charges with their ground state (23 atoms, 36 k-points, further k-points of its own for the field's response): 66 s on 16 vCPUs (AMD EPYC).", "r²SCAN single point with band energies, 2 runs (23 atoms, 36 k-points): 17 s (bands at 56 k-points) and 21 s (bands at 70 k-points) on 16 vCPUs (AMD EPYC).", "r²SCAN single point with band energies, 3 runs (23 atoms, 36 k-points, bands at 22 k-points): 25 to 29 s each on 4 vCPUs (AMD EPYC), summing to 80 s.", "Together these used 33 vCPU-minutes."]}}